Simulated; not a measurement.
{"formula": "CaCuN", "space_group": "P4_2/mmc", "property": "point defect", "of": {"defect": "interstitial Ca"}, "method": {"name": "r²SCAN supercell at one k-point, searched from several starting structures in PBEsol, relaxed in VASP, given its energies by single points in our DFT code, corrected for its size, and set against HSE06's band edges", "program": "VASP 6.6.1 for the supercells' structures, with our DFT code for their energies, our DFT code for the band edges and the permittivity, and pydefect 0.10.1 for the correction", "known_error": "This sort of defect wasn't checked systematically, but donors' levels deeper than 0.1 eV were 0.4 eV from measured ones on average, and anion vacancies' 0.6 eV; formation energies were 0.5 eV off for Schottky and Frenkel pairs, nearly all in halides, and a like calculation of neutral oxygen vacancies was 0.8 eV off. All those tests but the oxygen vacancies' had VASP's energies for the supercells, and not our DFT code's. The cells weren't relaxed again in our DFT code, which would usually change the energies only slightly."}, "notes": ["N₂ is taken as no richer than at 1000 K and 1 bar, and all else is at 0 K.", "Only its likeliest places were calculated, so a lower one may have been missed. Only the nearest neighbours are listed, so longer bonds may be left out."], "caution": "Some of these results are doubtful; see the notes after them.", "values": {"host_band_gap_eV": 1.38, "stable_charges": [2, 1, 0], "further_charges_may_be_stable": true, "transition_levels": [{"charges": "+2/+1", "above_valence_band_eV": 1.33, "below_conduction_band_eV": 0.06, "kind": "shallow donor"}, {"charges": "+1/0", "above_valence_band_eV": 1.37, "below_conduction_band_eV": 0.01, "kind": "shallow donor"}], "formation_energy_with_fermi_level_at_valence_band_top_eV": {"+2": 1.7, "+1": 3.02, "0": 4.39}, "formation_energy_with_fermi_level_in_mid_gap_eV": 3.08, "growth_for_these_energies": {"favours_the_defect": "most", "chemical_potentials_from_elements_at_0_K_eV": {"Ca": -0.88}, "in_equilibrium_with": ["elemental Cu", "solid Ca₅Cu₂N₄ from the Materials Project"]}, "opposite_growth": {"chemical_potentials_from_elements_at_0_K_eV": {"Ca": -0.94}, "in_equilibrium_with": ["elemental Cu", "N₂ gas at 1000 K and 1 bar"], "adds_to_formation_energy_eV": 0.06}}, "structure": {"cell": {"a": 3.667, "c": 6.755}, "sites": [["Ca", "2e", 0, 0, 0.25], ["Cu", "2b", 0.5, 0.5, 0], ["N", "2c", 0, 0.5, 0]], "relaxed_in": "r²SCAN", "starting_structure": "a calculated one from the Alexandria database"}, "ground_state": {"method": "r²SCAN", "program": "our DFT code", "energy_above_hull_meV_per_atom": 0, "magnetic_order": "none"}, "notes_on_the_results": {"notes": ["Charges from +2 to 0 were calculated, in a supercell of 48 atoms whose images lie 10.0 Å apart. There, at one mean-value k-point, away from Γ, VASP relaxed six defect structures with PBEsol, and then, with r²SCAN, the best at each charge that the defect held. A relaxation stops, often at its first step in the second functional, once it is predicted to gain under 4 meV more in the first or 8 meV in the second, and that gain is counted. One that runs out of steps may have up to 50 meV left. The size correction (after Kumagai and Oba) uses a static permittivity of 12.2 to 17.6 by axis, from our DFT code's perturbation theory with r²SCAN. That functional gives this crystal a direct gap of only 0.51 eV, so the permittivity is a rough one, from a coarse k-mesh that avoids the points of high symmetry.", "Aligned by the mean electrostatic potential, HSE06's valence-band top lies 0.73 eV below r²SCAN's, and its conduction-band bottom 0.15 eV above r²SCAN's, whose gap is 0.50 eV with the supercell's settings. Unless it is said below, a deep level stays put while those edges move, so its depth changes by that edge's shift.", "The formation energies and levels are from single points in our DFT code with r²SCAN, at the same k-point, on the structures that VASP relaxed: the perfect cell's and the defect's at a charge of +2. The elements' energies are our DFT code's too, as the chemical potentials are. The structures, the spins, the orbitals that decide which states count and the band masses are VASP's. So are r²SCAN's own gap and band edges above.", "The level (+2/+1) is shallow: no deeper state of its electron was found by a search that began in PBEsol, and a hydrogen-like model with a calculated band mass of 0.25 free-electron masses binds it by roughly 0.056 eV. The level (+1/0) is shallow: no deeper state of its electron was found by a search that began in PBEsol, and a hydrogen-like model with a calculated band mass of 0.25 free-electron masses binds it by roughly 0.014 eV.", "At a charge of +2, it has 5 N at 2.31 to 2.60 Å, 2 Cu at 2.50 Å and 2 Ca at 2.56 Å.", "From its element at 0 K, whatever else that would form, it costs 0.88 eV less.", "No run was made at a negative charge, since the search stops where PBEsol shows no level of the defect's own for more electrons, so such a state isn't ruled out.", "The remaining notes are on the crystal's structure and ground state.", "In r²SCAN, a gap as narrow as this crystal's is often half the real one, or less."]}, "run_times": {"this_property": ["Our DFT code, r²SCAN single point (6 atoms, 100 k-points): 5 s on 4 vCPUs (Intel Xeon).", "Our DFT code, HSE06 single point with band energies (6 atoms, 216 k-points, bands at 2 k-points): 54 s on 16 vCPUs (Intel Xeon).", "Our DFT code, r²SCAN single point with band energies (6 atoms, 216 k-points, bands at 4 k-points): 5 s on 4 vCPUs (Intel Xeon).", "Our DFT code, r²SCAN DFPT permittivity and Born charges with their ground state (6 atoms, 108 k-points): 2.1 min on 4 vCPUs (Intel Xeon).", "Our DFT code, r²SCAN DFPT Γ-point phonons with their ground state (6 atoms, 108 k-points): 4.4 min on 4 vCPUs (Intel Xeon).", "pydefect, finite-size charge corrections, 5 runs: 1 to 2 s each on 4 vCPUs (AMD EPYC), summing to 9 s.", "Our DFT code, r²SCAN single point, 2 runs (1 k-point): 15 s (49 atoms, charged cell) and 18 s (48 atoms) on 4 vCPUs (Intel Xeon).", "Its runs, timed or not, include those on the perfect crystal, and any on an element, but not those behind its hull of competing phases."]}}